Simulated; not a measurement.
{"material": "amorphous Si₅₃Al₄₇ oxynitride with 22% N", "family": "silicate glasses and oxynitrides", "design": {"base": "Si", "second": "Al", "second_percent": 47, "third": null, "third_percent": 0, "fourth": null, "fourth_percent": 0, "nitrogen": 22}, "nominal_atomic_percent": {"Al": 18.15, "N": 13.51, "O": 47.89, "Si": 20.46}, "method": "One cell of this glass, which learned potentials quenched from the melt and DFT then relaxed. One cell's values scatter about the glass's. Springs kept the hot anions from pairing. So fast a quench leaves more disorder than a real glass has, and the composition may really crystallise or unmix. VASP then calculated the cells in r²SCAN+rVV10 at one k-point, without spin. A cell counts as relaxed if no force is over 0.15 eV/Å. A learned potential proposes how the ions follow a strain or a field, and directions in which it slides are pinned. That can leave one cell's modulus a fifth too high. The moduli are Voigt's averages, an upper bound. Neighbours are counted within 1.32 times the cation's usual distance to its three nearest anions, and their means are over the cations. The mean bond length averages each kind of bond's median. The formation energy is from the elements' crystals and molecules, whose runs had their own cutoff and k-meshes, with no correction. The electrons' responses are plain r²SCAN's. The spectrum is of independent electrons on a finer mesh, with the empty bands raised by HSE06's shift. Tauc's line is fitted where α is 30,000 to 200,000 per cm, and no gap is given where it ends well below the cells' lowest transitions. The index is at 633 nm, from ε∞ in a finite field, with that spectrum's dispersion.", "check_against_measurements": {"summary": "Against measurements on dense films and bulk glasses of oxides and oxynitrides, this method's mean error, and its root-mean-square error in a change, were: density 1% low and 5% (45 cases); Young's modulus 18% low and 21% (29 cases); index 1% high and 3% (34 cases); dielectric constant κ 3% low and 37% (76 cases); Tauc gap 13% low and 23% (31 cases, and 1 with no value). Over amorphous materials of all sorts, they were 1% high and 2% for 50 bond lengths, and 1% high and 13% for 53 coordination numbers. No formation energy or thermal conductivity was compared.", "properties": {"density": {"bar": "met", "least_change_taken_as_resolved": "12%"}, "Young's modulus": {"bar": "missed, with an error in a change of 21% (23% among films), against a bar of 11% and 64% for predicting no change", "least_change_taken_as_resolved": "26%"}, "refractive index": {"bar": "missed, with an error in a change of 4.1% among films, against a bar of 3.5% and 19% for predicting no change", "least_change_taken_as_resolved": "7%"}, "dielectric constant κ": {"bar": "missed, with an error in a change of 37% (45% among films), against a bar of 15% and 90% for predicting no change", "least_change_taken_as_resolved": "57%"}, "Tauc gap": {"bar": "missed, with an error in a change of 23%, against a bar of 9% and 39% for predicting no change", "least_change_taken_as_resolved": "26%"}, "mean bond length": {"bar": "missed, with an error in a change of 2.7% among films, against a bar of 2% and 22% for predicting no change", "least_change_taken_as_resolved": "4%"}, "mean coordination number": {"bar": "missed, with an error in a change of 13% (15% among films), against a bar of 10% and 69% for predicting no change", "least_change_taken_as_resolved": "17%"}}}, "atoms_in_the_cell": {"Al": 18, "N": 14, "O": 48, "Si": 21}, "density_g_per_cm3": 2.826, "mean_coordination": 4.128, "mean_bond_length_angstrom": 1.736, "formation_energy_ev_per_atom": -2.576, "static_dielectric_constant": 7.477, "refractive_index": 1.691, "tauc_gap_ev": 5.707, "electronic_dielectric_constant": 2.812, "hse06_gap_between_levels_at_gamma_ev": 4.878, "failures": ["It gave no elastic constants. They came out unstable, which this method's noise can cause."], "structure_from_the_learned_potential": {"cubic_cell_side_angstrom": 10.624, "positions_angstrom": {"Al": [[8.47, 2.547, 3.012], [3.066, 4.315, 10.336], [3.182, 8.226, 3.607], [5.863, 0.191, 8.374], [6.687, 4.783, 9.785], [10.189, 8.45, 7.715], [8.337, 5.908, 1.812], [6.483, 1.19, 5.104], [7.752, 5.518, 4.508], [7.664, 6.226, 7.611], [5.838, 9.828, 2.248], [7.455, 1.639, 10.572], [9.368, 0.999, 6.622], [0.605, 8.85, 2.873], [3.189, 0.165, 2.786], [9.155, 10.422, 1.876], [4.699, 4.096, 4.246], [1.366, 4.693, 7.963]], "N": [[0.617, 0.806, 5.747], [4.257, 10.268, 8.965], [5.076, 3.806, 2.519], [3.156, 1.451, 6.974], [1.952, 9.434, 4.154], [6.011, 5.794, 8.436], [8.624, 4.508, 3.147], [10.184, 2.54, 3.656], [10.552, 3.984, 1.302], [8.765, 1.602, 1.313], [7.655, 9.574, 2.577], [2.061, 5.604, 0.591], [9.806, 6.576, 0.744], [6.91, 5.394, 0.871]], "O": [[6.013, 1.837, 0.829], [4.194, 9.287, 2.687], [7.258, 3.017, 9.458], [4.034, 6.194, 6.685], [7.319, 0.295, 9.384], [3.304, 8.159, 0.034], [8.144, 0.935, 5.437], [1.341, 5.427, 6.394], [3.048, 5.015, 8.682], [5.843, 1.392, 7.115], [8.966, 2.557, 7.322], [2.726, 2.623, 10.383], [4.804, 4.437, 10.552], [4.807, 0.916, 2.807], [0.242, 8.149, 9.3], [1.856, 3.102, 5.223], [0.671, 1.315, 0.693], [6.868, 2.006, 3.437], [8.095, 8.775, 5.191], [9.874, 7.994, 3.474], [9.728, 2.663, 9.721], [8.296, 5.742, 6.082], [0.748, 5.081, 3.813], [1.768, 0.442, 9.098], [7.639, 6.895, 3.297], [5.904, 5.303, 4.862], [8.502, 7.853, 7.995], [5.523, 9.639, 0.543], [1.078, 2.976, 7.685], [3.267, 4.995, 4.474], [2.022, 1.356, 3.231], [2.062, 7.677, 2.313], [6.827, 9.563, 7.542], [4.676, 3.74, 7.343], [8.425, 4.964, 8.73], [9.378, 10.192, 7.856], [4.375, 7.428, 4.416], [6.16, 7.566, 6.212], [4.36, 6.373, 1.695], [8.549, 8.966, 10.228], [0.255, 8.621, 6.172], [2.995, 0.094, 0.787], [10.375, 10.583, 3.213], [0.382, 5.026, 9.334], [10.438, 9.225, 1.188], [2.438, 9.594, 6.947], [5.814, 10.148, 5.157], [5.02, 2.517, 5.12]], "Si": [[2.057, 1.197, 10.514], [1.349, 9.698, 5.724], [4.054, 9.602, 10.552], [5.335, 5.073, 1.367], [8.718, 3.364, 8.656], [0.558, 1.229, 3.902], [2.928, 6.936, 1.09], [2.934, 0.08, 8.006], [0.372, 5.381, 0.29], [8.124, 9.471, 8.71], [4.526, 5.27, 7.91], [4.573, 2.311, 6.701], [6.709, 9.061, 5.934], [5.616, 2.237, 2.308], [9.943, 8.129, 0.014], [1.789, 4.735, 5.025], [8.33, 8.387, 3.624], [5.054, 6.599, 5.529], [10.338, 4.119, 3.047], [1.64, 2.119, 6.475], [10.147, 2.459, 0.638]]}}, "structure_relaxed_by_dft": {"cubic_cell_side_angstrom": 10.622, "positions_angstrom": {"Al": [[8.527, 2.447, 3.17], [3.047, 4.338, 10.308], [3.193, 8.261, 3.6], [5.913, 0.297, 8.397], [6.583, 4.773, 9.762], [10.155, 8.423, 7.776], [8.322, 5.857, 1.83], [6.491, 1.227, 5.124], [7.747, 5.49, 4.528], [7.613, 6.258, 7.623], [5.853, 9.85, 2.237], [7.626, 1.762, 10.527], [9.4, 0.994, 6.621], [0.601, 8.796, 2.917], [3.273, 0.261, 2.585], [9.151, 10.37, 1.914], [4.693, 4.113, 4.247], [1.334, 4.638, 7.974]], "N": [[0.635, 0.76, 5.766], [4.307, 10.283, 8.93], [5.059, 3.836, 2.512], [3.186, 1.412, 6.936], [1.876, 9.292, 4.227], [5.953, 5.809, 8.409], [8.636, 4.46, 3.192], [10.266, 2.518, 3.71], [10.576, 3.951, 1.33], [8.807, 1.551, 1.446], [7.639, 9.542, 2.605], [2.048, 5.626, 0.569], [9.782, 6.531, 0.761], [6.906, 5.368, 0.852]], "O": [[6.189, 1.991, 0.81], [4.175, 9.354, 2.675], [7.097, 3.04, 9.293], [3.987, 6.275, 6.65], [7.373, 0.348, 9.405], [3.315, 8.178, 10.617], [8.192, 1.032, 5.39], [1.299, 5.374, 6.408], [3.006, 5.039, 8.657], [5.875, 1.467, 7.098], [9.028, 2.552, 7.355], [2.739, 2.637, 10.317], [4.781, 4.463, 10.539], [4.886, 0.954, 2.668], [0.228, 8.089, 9.339], [1.906, 3.081, 5.234], [0.671, 1.32, 0.584], [6.865, 2.055, 3.48], [8.082, 8.774, 5.212], [9.84, 7.948, 3.482], [9.368, 2.597, 9.881], [8.264, 5.747, 6.109], [0.766, 5.065, 3.813], [1.789, 0.413, 9.03], [7.609, 6.853, 3.316], [5.895, 5.306, 4.89], [8.454, 7.869, 8.031], [5.547, 9.66, 0.53], [1.099, 2.914, 7.701], [3.268, 5.023, 4.49], [2.058, 1.265, 3.238], [2.077, 7.707, 2.28], [6.836, 9.626, 7.557], [4.581, 3.796, 7.244], [8.397, 4.998, 8.731], [9.389, 10.195, 7.868], [4.456, 7.456, 4.331], [6.132, 7.597, 6.248], [4.359, 6.402, 1.664], [8.551, 8.975, 10.254], [0.22, 8.565, 6.246], [3.023, 0.132, 0.705], [10.388, 10.542, 3.235], [0.356, 4.87, 9.378], [10.433, 9.183, 1.222], [2.465, 9.526, 6.952], [5.827, 10.189, 5.181], [5.003, 2.515, 5.084]], "Si": [[2.062, 1.21, 10.418], [1.332, 9.603, 5.768], [4.097, 9.6, 10.496], [5.326, 5.094, 1.362], [8.61, 3.399, 8.621], [0.595, 1.165, 3.93], [2.924, 6.96, 1.062], [2.98, 0.044, 7.962], [0.361, 5.348, 0.313], [8.119, 9.507, 8.742], [4.464, 5.317, 7.859], [4.563, 2.335, 6.666], [6.7, 9.083, 5.962], [5.704, 2.309, 2.275], [9.923, 8.095, 0.053], [1.792, 4.718, 5.034], [8.299, 8.349, 3.643], [5.048, 6.633, 5.506], [10.347, 4.09, 3.075], [1.662, 2.077, 6.471], [10.122, 2.426, 0.719]]}}, "run_times": ["melt and quench on the learned potential PET-MAD-S 1.6 (with VASP's single points, to correct its pressure), 6 runs (101 atoms): 5,121 to 6,447 s each on 4 vCPUs (AMD EPYC, Intel Xeon).", "r²SCAN+rVV10 relaxation in VASP, 6 runs (101 atoms): 286 to 948 s each on 16 vCPUs (AMD EPYC, Intel Xeon).", "r²SCAN response to a field in VASP, 4 runs (101 atoms): 826 to 967 s each on 16 vCPUs (AMD EPYC).", "r²SCAN+rVV10 force constants in VASP, 4 runs (101 atoms): 398 to 612 s each on 16 vCPUs (AMD EPYC, Intel Xeon).", "r²SCAN+rVV10 elastic constants in VASP, 5 runs (101 atoms): 545 to 717 s each on 16 vCPUs (AMD EPYC, Intel Xeon).", "HSE06 levels in VASP, 4 runs (101 atoms): 97 to 167 s each on 16 vCPUs (AMD EPYC).", "r²SCAN optical spectrum in VASP, 4 runs (101 atoms): 378 to 515 s each on 16 vCPUs (AMD EPYC, Intel Xeon).", "r²SCAN+rVV10 elastic constants in VASP, with no result: 578 s on 16 vCPUs (AMD EPYC)."]}